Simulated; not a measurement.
{"material": "Tl(0001) on TaN-ended TaN(10−11) (tungsten carbide structure)", "family": "metal films on conducting carbides and nitrides", "design": {"metal": "Tl(0001)", "substrate": "theta-TaN(10-11):TaN"}, "interface": "Tl(0001) on TaN-ended TaN(10−11) (tungsten carbide structure)", "metal_structure": "hcp", "model": "A clean film on a clean face, at 0 K. It is strained to a common cell with at least six of its atoms to a layer, and never to a smaller one or a multiple of that, even where the two lattices match, so it usually meets the face at many different sites. The work of adhesion is the work to part them, or twice the metal's surface energy if that is less. The contact angle follows from it by the Young–Dupré equation.", "method": "r²SCAN+rVV10 with PAW at 450 eV, in the DFT code. The learned potential PET-MAD searched for the face's reconstruction and the film's placing, and DFT relaxed the lowest that it found, with the ceramic's lower half held and the film's outer layers rigid. There is no dipole correction. Each material's crystal and surface energy, and an insulator's band edges, were calculated once beforehand, and aren't among this design's timed runs.", "check_against_measurements": {"summary": "The work of adhesion was compared with published wetting, mostly read at second hand (Samsonov 1980, Xiao 1996, Nicholas 1998, Frage 2002, and others). Nearly all is of liquid drops, whose works were divided by 0.78, the median ratio of the liquids' measured tensions to the calculated surface energies. Only six pairs on these crystals were scored, too few for a verdict. Changes between Ag, Cu, Co and Ni on TiN were 0.89 J/m² off, against 1.68 for predicting none. The one change of substrate was 2.7 J/m² off, against a single doubtful angle for Co on ZrN, so the least change is supported only for a change of metal. On TiN and TiC, Ag, Cu, Co and Sn came out 0.5 to 1.2 J/m² too high. Pairs that reacted in the laboratory or were disputed were left out, though some are allowed here, such as Co on TiC. The angle was not scored, and the height is unchecked. Those six are all on the rock salt structure. Two that were found later, Cu on Mo₂C and Ag on Ti₂SnC, were missed by 0.1 and 0.2 J/m². The second was calculated to wet fully, so its value is just twice silver's surface energy. The other structures are unchecked, as are films of Sb, Bi and compounds.", "properties": {"work of adhesion": {"bar": "missed, with an error in a change of 1.30 J/m² where at most 0.45 was allowed, on 4 independent changes where 8 were needed", "least_change_taken_as_resolved": "1.5 J/m²"}}}, "known_limit": "The work to part is the strained film's, while the metal's surface energy is the unstrained one. The contact angle, the cap on the work of adhesion and any interface energy therefore mix the two, and may be biased where the strain changes the film's area by over 5%, as it does in this cell. The size of that bias wasn't calculated.", "warnings": ["This face's ending names its highest atoms, or an ionic crystal's highest cation, which needn't make up its whole outer plane."], "work_of_adhesion_J_per_m2": 0.94, "work_to_part_J_per_m2": 1.42, "work_to_part_before_sides_relax_J_per_m2": 1.58, "work_to_part_by_PET_MAD_J_per_m2": 1.15, "given_back_as_sides_relax_J_per_m2": {"film": 0.08, "ceramic": 0.08}, "contact_angle_degrees": 0, "metal_surface_energy_J_per_m2": 0.47, "ceramic_surface_energy_mean_of_both_faces_J_per_m2": 3.71, "first_layer_above_highest_ceramic_atom_angstrom": 2.56, "first_layer_to_nearest_ceramic_atom": {"Tl–N": {"least_angstrom": 2.66, "mean_angstrom": 2.91, "film_atoms": 9, "film_atoms_near_the_least": 6, "near_means_within_angstrom": 0.35}, "Tl–Ta": {"least_angstrom": 2.95, "mean_angstrom": 3.1, "film_atoms": 9, "film_atoms_near_the_least": 8, "near_means_within_angstrom": 0.35}}, "in_the_top_angstrom_of_a_cell_of_the_bare_face": "1 N and 1 Ta", "area_angstrom2": 90.0, "film_principal_strains": [-0.0221, -0.0304], "angle_as_laid_between_film_shortest_in_plane_bond_and_face_shortest_repeat_degrees": 30.2, "k_mesh": [5, 2, 1], "crystals": ["TaN is indexed in P-6m2, with a = 2.930 Å, c = 2.880 Å, as DFT relaxed it. It started from the Crystallography Open Database's entry 1538016, which PET-MAD relaxed first."], "structure_relaxed_by_PET_MAD": {"cell_angstrom": [[-2.089, 5.474, 0.0], [-13.299, -8.212, 0.0], [0.0, 0.0, 30.052]], "elements": ["N", "N", "N", "N", "N", "N", "N", "N", "Ta", "Ta", "Ta", "Ta", "Ta", "Ta", "Ta", "Ta", "N", "N", "N", "N", "N", "N", "N", "N", "Ta", "Ta", "Ta", "Ta", "Ta", "Ta", "Ta", "Ta", "N", "N", "N", "N", "N", "N", "N", "N", "Ta", "Ta", "Ta", "Ta", "Ta", "Ta", "Ta", "Ta", "N", "N", "N", "N", "N", "N", "N", "N", "Ta", "Ta", "Ta", "Ta", "Ta", "Ta", "Ta", "Ta", "N", "N", "N", "N", "N", "N", "N", "N", "Ta", "Ta", "Ta", "Ta", "Ta", "Ta", "Ta", "Ta", "Tl", "Tl", "Tl", "Tl", "Tl", "Tl", "Tl", "Tl", "Tl", "Tl", "Tl", "Tl", "Tl", "Tl", "Tl", "Tl", "Tl", "Tl", "Tl", "Tl", "Tl", "Tl", "Tl", "Tl", "Tl", "Tl", "Tl", "Tl", "Tl", "Tl", "Tl", "Tl", "Tl", "Tl", "Tl", "Tl"], "positions_angstrom": [[-7.219, 0.387, 13.281], [-3.099, 0.383, 13.27], [-10.276, -2.356, 13.284], [-6.184, -2.354, 13.275], [-4.156, 3.116, 13.274], [-13.348, -5.092, 13.272], [-9.235, -5.097, 13.269], [-14.393, -2.359, 13.286], [-5.065, 1.208, 13.14], [-0.951, 1.195, 13.132], [-8.132, -1.539, 13.141], [-4.02, -1.521, 13.143], [-1.999, 3.928, 13.14], [-11.185, -4.261, 13.128], [-7.078, -4.277, 13.127], [-12.24, -1.529, 13.148], [-6.107, 2.377, 11.516], [-1.992, 2.367, 11.513], [-9.164, -0.366, 11.516], [-5.059, -0.356, 11.518], [-0.949, -0.368, 11.514], [-12.231, -3.096, 11.518], [-8.122, -3.105, 11.514], [-11.188, -5.833, 11.516], [-7.11, 0.422, 11.196], [-3.004, 0.421, 11.193], [-10.176, -2.314, 11.196], [-6.068, -2.314, 11.196], [-4.051, 3.159, 11.194], [-13.24, -5.053, 11.194], [-9.133, -5.055, 11.192], [-14.283, -2.317, 11.198], [-8.12, 1.604, 9.59], [-4.013, 1.604, 9.588], [-11.184, -1.134, 9.589], [-7.076, -1.133, 9.59], [-2.968, -1.133, 9.589], [-14.248, -3.87, 9.59], [-10.14, -3.869, 9.589], [-13.203, -6.609, 9.59], [-6.057, 2.392, 9.279], [-1.948, 2.392, 9.279], [-9.12, -0.345, 9.279], [-5.012, -0.345, 9.279], [-0.904, -0.345, 9.279], [-12.184, -3.082, 9.279], [-8.076, -3.082, 9.279], [-11.139, -5.819, 9.279], [-6.006, 0.843, 7.664], [-1.898, 0.843, 7.664], [-9.07, -1.894, 7.664], [-4.961, -1.894, 7.664], [-2.942, 3.58, 7.664], [-12.133, -4.631, 7.664], [-8.025, -4.631, 7.664], [-13.178, -1.894, 7.664], [-8.071, 1.623, 7.373], [-3.962, 1.623, 7.373], [-11.134, -1.114, 7.373], [-7.026, -1.114, 7.373], [-2.918, -1.114, 7.373], [-14.198, -3.852, 7.373], [-10.09, -3.852, 7.373], [-13.153, -6.589, 7.373], [-7.985, 0.087, 5.837], [-3.877, 0.087, 5.837], [-11.049, -2.65, 5.837], [-6.94, -2.65, 5.837], [-4.921, 2.825, 5.837], [-14.112, -5.387, 5.837], [-10.004, -5.387, 5.837], [-15.157, -2.65, 5.837], [-5.986, 0.85, 5.5], [-1.878, 0.85, 5.5], [-9.05, -1.887, 5.5], [-4.941, -1.887, 5.5], [-2.922, 3.588, 5.5], [-12.113, -4.624, 5.5], [-8.005, -4.624, 5.5], [-13.158, -1.887, 5.5], [-6.848, 5.729, 15.968], [-4.094, 3.905, 15.769], [-8.039, -0.666, 16.049], [-7.235, 2.463, 15.67], [-11.098, -2.056, 16.021], [-10.632, 1.486, 15.743], [-14.222, -3.137, 15.913], [-13.794, 0.011, 15.783], [-17.099, -0.958, 15.932], [-5.665, 2.983, 18.936], [-5.118, 6.348, 18.762], [-8.828, 1.773, 18.836], [-8.299, 5.098, 18.825], [-12.018, 0.576, 18.71], [-11.52, 3.894, 18.942], [-15.195, -0.636, 18.695], [-12.624, -2.794, 19.026], [-15.807, -4.001, 18.992], [-7.194, 6.654, 21.794], [-4.556, 4.525, 21.794], [-8.292, -0.037, 21.794], [-7.743, 3.308, 21.794], [-11.48, -1.254, 21.794], [-10.931, 2.092, 21.794], [-14.668, -2.47, 21.794], [-14.118, 0.875, 21.794], [-17.306, -0.341, 21.794], [-5.801, 3.004, 24.552], [-5.252, 6.35, 24.552], [-8.989, 1.788, 24.552], [-8.44, 5.133, 24.552], [-12.176, 0.571, 24.552], [-11.627, 3.917, 24.552], [-15.364, -0.645, 24.552], [-12.726, -2.774, 24.552], [-15.913, -3.991, 24.552]]}, "structure_relaxed_by_DFT": {"cell_angstrom": [[-2.089, 5.474, 0.0], [-13.299, -8.212, 0.0], [0.0, 0.0, 30.052]], "elements": ["N", "N", "N", "N", "N", "N", "N", "N", "Ta", "Ta", "Ta", "Ta", "Ta", "Ta", "Ta", "Ta", "N", "N", "N", "N", "N", "N", "N", "N", "Ta", "Ta", "Ta", "Ta", "Ta", "Ta", "Ta", "Ta", "N", "N", "N", "N", "N", "N", "N", "N", "Ta", "Ta", "Ta", "Ta", "Ta", "Ta", "Ta", "Ta", "N", "N", "N", "N", "N", "N", "N", "N", "Ta", "Ta", "Ta", "Ta", "Ta", "Ta", "Ta", "Ta", "N", "N", "N", "N", "N", "N", "N", "N", "Ta", "Ta", "Ta", "Ta", "Ta", "Ta", "Ta", "Ta", "Tl", "Tl", "Tl", "Tl", "Tl", "Tl", "Tl", "Tl", "Tl", "Tl", "Tl", "Tl", "Tl", "Tl", "Tl", "Tl", "Tl", "Tl", "Tl", "Tl", "Tl", "Tl", "Tl", "Tl", "Tl", "Tl", "Tl", "Tl", "Tl", "Tl", "Tl", "Tl", "Tl", "Tl", "Tl", "Tl"], "positions_angstrom": [[-7.256, 0.366, 13.277], [-3.132, 0.37, 13.269], [-10.308, -2.375, 13.281], [-6.218, -2.365, 13.275], [-4.179, 3.095, 13.281], [-13.375, -5.105, 13.271], [-9.261, -5.114, 13.265], [-14.425, -2.364, 13.287], [-5.043, 1.221, 13.118], [-0.926, 1.205, 13.101], [-8.104, -1.544, 13.121], [-4.002, -1.518, 13.112], [-1.975, 3.933, 13.123], [-11.164, -4.258, 13.09], [-7.061, -4.272, 13.094], [-12.219, -1.512, 13.123], [-6.108, 2.378, 11.515], [-1.994, 2.372, 11.512], [-9.166, -0.367, 11.51], [-5.059, -0.363, 11.516], [-0.949, -0.37, 11.514], [-12.232, -3.097, 11.513], [-8.124, -3.108, 11.507], [-11.188, -5.836, 11.509], [-7.117, 0.414, 11.189], [-3.011, 0.42, 11.189], [-10.183, -2.314, 11.186], [-6.074, -2.32, 11.187], [-4.054, 3.157, 11.19], [-13.247, -5.057, 11.187], [-9.138, -5.058, 11.183], [-14.288, -2.324, 11.19], [-8.115, 1.605, 9.588], [-4.009, 1.607, 9.589], [-11.181, -1.132, 9.586], [-7.071, -1.132, 9.588], [-2.963, -1.132, 9.588], [-14.244, -3.869, 9.588], [-10.136, -3.866, 9.587], [-13.197, -6.608, 9.589], [-6.057, 2.392, 9.279], [-1.948, 2.392, 9.279], [-9.12, -0.345, 9.279], [-5.012, -0.345, 9.279], [-0.904, -0.345, 9.279], [-12.184, -3.082, 9.279], [-8.076, -3.082, 9.279], [-11.139, -5.819, 9.279], [-6.006, 0.843, 7.664], [-1.898, 0.843, 7.664], [-9.07, -1.894, 7.664], [-4.961, -1.894, 7.664], [-2.942, 3.58, 7.664], [-12.133, -4.631, 7.664], [-8.025, -4.631, 7.664], [-13.178, -1.894, 7.664], [-8.071, 1.623, 7.373], [-3.962, 1.623, 7.373], [-11.134, -1.114, 7.373], [-7.026, -1.114, 7.373], [-2.918, -1.114, 7.373], [-14.198, -3.852, 7.373], [-10.09, -3.852, 7.373], [-13.153, -6.589, 7.373], [-7.985, 0.087, 5.837], [-3.877, 0.087, 5.837], [-11.049, -2.65, 5.837], [-6.94, -2.65, 5.837], [-4.921, 2.825, 5.837], [-14.112, -5.387, 5.837], [-10.004, -5.387, 5.837], [-15.157, -2.65, 5.837], [-5.986, 0.85, 5.5], [-1.878, 0.85, 5.5], [-9.05, -1.887, 5.5], [-4.941, -1.887, 5.5], [-2.922, 3.588, 5.5], [-12.113, -4.624, 5.5], [-8.005, -4.624, 5.5], [-13.158, -1.887, 5.5], [-6.922, 5.646, 15.942], [-4.064, 3.96, 15.794], [-8.107, -0.6, 16.037], [-7.16, 2.474, 15.642], [-11.11, -2.059, 16.032], [-10.663, 1.527, 15.669], [-14.214, -3.162, 15.969], [-13.875, -0.041, 15.684], [-17.228, -0.983, 15.866], [-5.672, 2.976, 18.822], [-5.111, 6.336, 18.763], [-8.844, 1.772, 18.719], [-8.29, 5.111, 18.829], [-12.044, 0.581, 18.679], [-11.488, 3.885, 18.926], [-15.219, -0.645, 18.64], [-12.608, -2.784, 18.977], [-15.802, -4.001, 18.921], [-7.181, 6.654, 21.672], [-4.542, 4.525, 21.672], [-8.279, -0.037, 21.672], [-7.73, 3.308, 21.672], [-11.466, -1.254, 21.672], [-10.917, 2.092, 21.672], [-14.654, -2.47, 21.672], [-14.105, 0.875, 21.672], [-17.292, -0.341, 21.672], [-5.788, 3.004, 24.43], [-5.239, 6.35, 24.43], [-8.975, 1.788, 24.43], [-8.426, 5.133, 24.43], [-12.163, 0.571, 24.43], [-11.614, 3.917, 24.43], [-15.35, -0.645, 24.43], [-12.712, -2.774, 24.43], [-15.9, -3.991, 24.43]]}, "work_of_adhesion_is_capped": "The calculated work to part is larger than the metal's own work of cohesion, so the work of adhesion is the latter. The work to part is the interface's, and a margin of under about 0.1 J/m² doesn't settle which would break first.", "run_times": ["search of a film's placings with PET-MAD (116 atoms): 48 s on 16 vCPUs (AMD EPYC).", "r²SCAN+rVV10 relaxation of a slab, 5 runs (36 to 116 atoms): 50 to 290 s each on 16 vCPUs (AMD EPYC, Intel Xeon)."]}